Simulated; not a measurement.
{"material": "amorphous SiO₂/largely crystalline HfO₂ with an oxide layer of 50% La and 50% Sc", "family": "dipole layers between amorphous silica and largely crystalline hafnia", "design": {"dopant": "La", "codopant": "Sc", "share": 50}, "added_cations_1e14_per_cm2": {"La": 3.63, "Sc": 3.63}, "method": "Learned potentials made this structure. NEP89 quenched the two films, and PET-MAD relaxed them, and then, with every mass set to 25 u, melted the middle of the stack at 5000 K, held it at 3200 K for 4.5 ps, cooled it to 1400 K in 9 ps and then to 100 K, and relaxed it. r²SCAN at 500 eV (PAW, Γ point, dipole correction) then relaxed it for up to 12 steps, towards 0.12 eV/Å. Atoms tagged 0 stayed where the potentials put them, and those tagged 2 moved as one body. The undoped stacks' and crystalline oxides' values were calculated beforehand in the DFT code, with the same PAW files. A threshold shift is the vacuum step of a blank, which is the same stack with a layer of HfO₂, less this stack's.", "check_against_measurements": "This method missed its check: for six elements, differences between mean shifts were 0.32 V off, where 0.25 was allowed and predicting no change gives 0.44. That supports a large change's direction, and not its size. The other quantities are unchecked. Measured with Sc alone, in other stacks: −0.05 V for a whole film of its oxide, with fixed charge taken out (Adachi et al., ECS Transactions 11(4), 157, 2007).", "limits": "There is no silicon channel, gate metal or fixed charge, and the layer was put at the interface by hand. The potentials have no explicit long-range electrostatics. PET-MAD's energies favour large dipoles more than r²SCAN's do, so it probably exaggerates differences between layers. The slab's free faces can set its gap. The melt's height is fixed by an assumed volume for each oxide, which the added thickness mostly repeats.", "note": "This is one small glass. Its step scatters from glass to glass by 0.6 to 1.2 V, depending on the layer, so only the mean of many is a prediction. A state's shares are as the DFT code divides it among the atoms, and another division would give other shares.", "zero_of_the_shifts": "The blank only adds HfO₂ to HfO₂, which should shift nothing, yet its vacuum step lies 0.26 ± 0.05 V from that of the stack with no layer, for an unknown cause. So the zero of these shifts is unsure by about that much, and those from the blank were mostly more negative than the measured ones.", "threshold_shift_of_all_cells_V": {"mean": -0.437, "standard_error": 0.065, "cells": 128, "mean_from_the_stack_with_no_layer": -0.172}, "r2SCAN": {"vacuum_step_hafnia_less_silica_eV": 0.119, "slab_gap_eV": 3.458, "highest_filled_state_shares": {"O": 0.96, "Si": 0.0, "Hf": 0.04, "Sc": 0.0, "La": 0.0}, "lowest_empty_state_shares": {"O": 0.39, "Si": 0.11, "Hf": 0.0, "Sc": 0.49, "La": 0.01}, "threshold_shift_V": -0.915, "largest_force_left_eV_per_angstrom": 0.094, "dopants": {"La": {"effective_coordination_number": 4.67, "oxygen_bond_angstrom": 2.382, "share_of_its_oxygens_on_Si": 0.26, "share_of_its_oxygens_on_Hf": 0.63}, "Sc": {"effective_coordination_number": 4.53, "oxygen_bond_angstrom": 2.059, "share_of_its_oxygens_on_Si": 0.53, "share_of_its_oxygens_on_Hf": 0.47}}, "Si_O_Si_bridges": 43, "oxygens_on_one_Si": 11, "O_O_bonds": 0}, "structure_from_the_learned_potentials": {"cell_angstrom": [10.5, 10.5, 29.0], "elements": "O Si O O Si O O O Si O O O Si Si O O Si O O Si Si Si O O O O O O O Si Si O O Si O Si Si O Si O O O O O O O Si O O Si O Si O Si O Si O O O Si O O O Si O O Si Si O O O O O O Hf O O Hf O Hf O Hf O O Hf O O O O O O Hf O O Hf Hf O O Hf O Hf O O O O O O Hf Hf Hf O Hf O Hf Hf O Hf O O O O Hf O O O Hf Hf O O Hf O O O Hf O O Hf O O O Hf O O O O Sc Sc O La La O Sc O O O O O La O Sc O La O O", "tags": "11101001111001111000000001101101110011010000100011111010011010010000101122212222121121212211212111112211211111222112112211221221122212111222122111111111111111111111", "positions_angstrom": [[0.204, 8.459, 12.344], [9.431, 9.45, 12.023], [5.975, 6.122, 9.092], [5.727, 4.44, 7.258], [4.705, 7.59, 11.687], [9.86, 3.636, 5.858], [4.069, 10.345, 7.597], [7.531, 7.672, 10.307], [0.574, 1.455, 11.833], [6.953, 3.885, 9.694], [3.293, 7.508, 12.458], [3.89, 1.062, 5.254], [5.192, 7.603, 6.042], [6.08, 1.411, 12.471], [1.179, 4.661, 10.046], [3.219, 5.806, 9.072], [1.595, 5.979, 9.225], [2.062, 2.992, 5.607], [9.553, 6.292, 6.016], [6.739, 4.906, 8.416], [4.602, 10.347, 6.052], [10.162, 10.208, 6.484], [0.714, 2.523, 7.794], [4.682, 3.587, 5.17], [3.867, 2.398, 7.513], [8.265, 8.872, 13.005], [3.361, 2.997, 11.436], [0.279, 1.008, 5.687], [8.696, 2.019, 9.081], [8.397, 8.572, 9.339], [3.622, 2.554, 5.893], [1.194, 7.188, 10.279], [4.712, 0.756, 11.894], [6.706, 9.219, 13.463], [6.201, 0.14, 6.219], [4.479, 6.776, 8.886], [2.675, 6.418, 13.751], [0.52, 1.532, 10.239], [4.22, 1.172, 8.539], [3.24, 0.961, 9.771], [7.399, 4.626, 5.282], [4.439, 8.884, 5.344], [8.222, 4.952, 7.729], [5.248, 6.187, 5.248], [5.81, 1.543, 9.021], [1.017, 6.368, 7.724], [5.783, 4.693, 5.666], [9.318, 7.638, 8.352], [1.24, 6.141, 12.835], [0.379, 6.951, 11.675], [2.069, 0.79, 12.132], [3.381, 1.423, 11.313], [9.99, 0.432, 12.484], [8.778, 4.847, 6.183], [6.739, 0.332, 13.455], [7.301, 9.563, 6.722], [8.658, 9.953, 5.943], [0.5, 2.907, 12.507], [4.457, 7.869, 10.096], [10.303, 7.266, 7.108], [7.146, 1.755, 11.259], [10.142, 0.188, 8.038], [4.367, 7.405, 7.413], [7.175, 2.205, 9.691], [7.586, 9.566, 8.324], [0.325, 8.695, 6.454], [10.347, 1.604, 8.806], [0.586, 2.57, 6.179], [9.513, 6.165, 11.51], [6.732, 8.081, 6.319], [9.203, 9.532, 10.431], [5.638, 8.735, 12.364], [8.771, 9.473, 21.815], [5.272, 6.75, 22.015], [1.773, 8.225, 23.4], [7.12, 5.834, 20.09], [3.514, 1.829, 23.824], [0.019, 0.388, 22.294], [5.265, 4.221, 21.818], [0.019, 5.637, 22.301], [8.9, 1.697, 18.464], [5.274, 8.224, 23.405], [5.227, 4.503, 18.147], [3.052, 2.844, 19.758], [7.02, 0.386, 22.302], [3.422, 0.238, 20.192], [7.018, 1.826, 23.829], [4.789, 9.81, 17.497], [0.022, 9.52, 23.768], [1.77, 6.75, 22.012], [8.708, 4.382, 18.2], [8.968, 3.283, 19.776], [1.769, 1.501, 22.008], [5.729, 2.699, 13.326], [8.766, 2.973, 23.405], [1.737, 1.262, 19.617], [3.675, 5.315, 20.162], [7.014, 0.102, 20.116], [5.172, 10.052, 19.517], [0.094, 3.113, 15.956], [1.766, 2.972, 23.402], [7.025, 9.52, 23.778], [5.143, 8.128, 19.528], [0.015, 10.069, 15.364], [3.522, 7.08, 23.824], [5.398, 5.076, 15.154], [2.929, 7.705, 14.803], [4.982, 3.455, 19.86], [3.845, 4.879, 16.479], [5.746, 6.532, 18.693], [0.018, 1.826, 23.825], [3.52, 5.637, 22.299], [8.771, 6.751, 22.014], [3.754, 1.067, 16.934], [1.826, 4.539, 19.684], [8.769, 1.503, 22.012], [0.473, 5.03, 16.311], [2.105, 4.778, 17.712], [3.524, 9.523, 23.776], [0.023, 7.078, 23.829], [4.109, 2.875, 16.233], [8.828, 10.134, 19.374], [5.277, 9.471, 21.819], [5.27, 1.499, 22.015], [6.947, 2.995, 19.83], [8.773, 8.224, 23.402], [7.019, 5.636, 22.303], [0.522, 2.915, 19.662], [10.17, 6.587, 17.382], [3.519, 0.387, 22.298], [7.01, 4.269, 23.779], [1.776, 9.472, 21.815], [4.452, 6.801, 17.047], [5.266, 2.974, 23.404], [7.379, 7.024, 17.678], [0.056, 0.306, 20.172], [8.917, 6.399, 19.038], [8.76, 4.223, 21.821], [7.024, 7.076, 23.83], [1.766, 4.221, 21.818], [5.468, 4.642, 13.299], [0.012, 4.268, 23.775], [3.515, 4.272, 23.776], [8.741, 9.944, 17.364], [10.46, 5.432, 20.13], [7.576, 5.922, 11.194], [1.929, 4.255, 11.817], [3.454, 5.084, 13.093], [9.078, 3.586, 14.037], [8.859, 8.098, 16.078], [8.219, 2.017, 15.604], [9.771, 1.165, 16.517], [2.204, 5.422, 15.179], [9.641, 5.558, 14.94], [9.242, 8.244, 19.44], [7.436, 4.778, 12.829], [1.916, 0.957, 17.673], [1.793, 9.68, 14.138], [5.1, 1.638, 18.493], [4.577, 8.517, 15.946], [5.573, 6.214, 11.87], [6.923, 2.805, 17.294], [3.605, 10.352, 15.314], [6.428, 8.585, 14.92]]}, "structure_after_r2SCAN": {"cell_angstrom": [10.5, 10.5, 29.0], "elements": "O Si O O Si O O O Si O O O Si Si O O Si O O Si Si Si O O O O O O O Si Si O O Si O Si Si O Si O O O O O O O Si O O Si O Si O Si O Si O O O Si O O O Si O O Si Si O O O O O O Hf O O Hf O Hf O Hf O O Hf O O O O O O Hf O O Hf Hf O O Hf O Hf O O O O O O Hf Hf Hf O Hf O Hf Hf O Hf O O O O Hf O O O Hf Hf O O Hf O O O Hf O O Hf O O O Hf O O O O Sc Sc O La La O Sc O O O O O La O Sc O La O O", "tags": "11101001111001111000000001101101110011010000100011111010011010010000101122212222121121212211212111112211211111222112112211221221122212111222122111111111111111111111", "positions_angstrom": [[0.316, 8.554, 12.32], [9.505, 9.494, 12.004], [5.971, 6.122, 9.069], [5.727, 4.44, 7.258], [4.809, 7.627, 11.66], [9.86, 3.636, 5.858], [4.069, 10.345, 7.597], [7.516, 7.686, 10.277], [0.611, 1.49, 11.814], [6.94, 3.861, 9.666], [3.415, 7.547, 12.457], [3.89, 1.062, 5.254], [5.192, 7.603, 6.042], [6.097, 1.425, 12.462], [1.164, 4.702, 10.05], [3.228, 5.797, 9.065], [1.607, 6.003, 9.223], [2.062, 2.992, 5.607], [9.553, 6.292, 6.016], [6.739, 4.906, 8.416], [4.602, 10.347, 6.052], [10.162, 10.208, 6.484], [0.714, 2.523, 7.794], [4.682, 3.587, 5.17], [3.867, 2.398, 7.513], [8.349, 8.906, 12.979], [3.383, 3.014, 11.361], [0.279, 1.008, 5.687], [8.701, 2.021, 9.066], [8.407, 8.58, 9.34], [3.622, 2.554, 5.893], [1.278, 7.243, 10.258], [4.724, 0.763, 11.9], [6.791, 9.252, 13.431], [6.201, 0.14, 6.219], [4.479, 6.776, 8.886], [2.801, 6.452, 13.734], [0.542, 1.547, 10.222], [4.22, 1.172, 8.539], [3.252, 0.936, 9.769], [7.399, 4.626, 5.282], [4.439, 8.884, 5.344], [8.222, 4.952, 7.729], [5.248, 6.187, 5.248], [5.814, 1.532, 8.994], [1.017, 6.368, 7.724], [5.783, 4.693, 5.666], [9.318, 7.638, 8.352], [1.351, 6.215, 12.814], [0.489, 7.038, 11.674], [2.094, 0.815, 12.116], [3.406, 1.437, 11.297], [9.997, 0.498, 12.448], [8.778, 4.847, 6.183], [6.789, 0.365, 13.445], [7.301, 9.563, 6.722], [8.658, 9.953, 5.943], [0.569, 2.949, 12.47], [4.484, 7.881, 10.079], [10.303, 7.266, 7.108], [7.148, 1.743, 11.233], [10.142, 0.188, 8.038], [4.367, 7.405, 7.413], [7.174, 2.194, 9.672], [7.586, 9.566, 8.324], [0.325, 8.695, 6.454], [10.347, 1.604, 8.806], [0.586, 2.57, 6.179], [9.601, 6.293, 11.508], [6.732, 8.081, 6.319], [9.241, 9.526, 10.415], [5.743, 8.786, 12.304], [9.028, 9.594, 21.753], [5.528, 6.871, 21.952], [2.029, 8.346, 23.338], [7.369, 5.939, 20.035], [3.77, 1.95, 23.762], [0.275, 0.509, 22.232], [5.522, 4.342, 21.756], [0.275, 5.758, 22.239], [9.169, 1.79, 18.435], [5.531, 8.345, 23.343], [5.456, 4.577, 18.087], [3.295, 2.951, 19.711], [7.276, 0.507, 22.239], [3.672, 0.344, 20.129], [7.274, 1.947, 23.767], [5.018, 9.91, 17.441], [0.278, 9.641, 23.705], [2.026, 6.871, 21.95], [8.992, 4.474, 18.131], [9.237, 3.408, 19.737], [2.025, 1.622, 21.946], [5.734, 2.723, 13.29], [9.022, 3.094, 23.343], [1.984, 1.362, 19.572], [3.938, 5.43, 20.085], [7.256, 0.187, 20.056], [5.413, 10.14, 19.468], [0.291, 3.146, 15.895], [2.023, 3.093, 23.339], [7.282, 9.641, 23.715], [5.343, 8.219, 19.46], [0.189, 10.115, 15.335], [3.778, 7.201, 23.762], [5.494, 5.224, 15.057], [3.067, 7.739, 14.792], [5.225, 3.542, 19.821], [4.036, 4.947, 16.474], [5.956, 6.611, 18.664], [0.275, 1.946, 23.763], [3.776, 5.758, 22.237], [9.027, 6.872, 21.951], [3.971, 1.147, 16.886], [2.074, 4.644, 19.641], [9.025, 1.624, 21.95], [0.639, 5.067, 16.278], [2.29, 4.851, 17.659], [3.78, 9.643, 23.714], [0.28, 7.199, 23.766], [4.326, 2.956, 16.19], [9.075, 10.239, 19.344], [5.534, 9.592, 21.757], [5.526, 1.62, 21.953], [7.206, 3.099, 19.774], [9.029, 8.345, 23.34], [7.276, 5.757, 22.24], [0.772, 3.017, 19.638], [10.36, 6.681, 17.285], [3.776, 0.507, 22.236], [7.266, 4.389, 23.717], [2.032, 9.592, 21.752], [4.634, 6.867, 17.04], [5.522, 3.095, 23.342], [7.581, 7.103, 17.637], [0.307, 0.408, 20.117], [9.153, 6.508, 18.977], [9.017, 4.344, 21.759], [7.28, 7.197, 23.768], [2.023, 4.342, 21.756], [5.548, 4.675, 13.248], [0.268, 4.389, 23.713], [3.771, 4.392, 23.714], [8.881, 10.067, 17.327], [10.7, 5.541, 20.06], [7.69, 5.966, 11.228], [1.999, 4.309, 11.807], [3.539, 5.114, 13.011], [9.213, 3.607, 14.032], [9.029, 8.201, 16.066], [8.402, 2.047, 15.569], [9.978, 1.218, 16.487], [2.365, 5.452, 15.133], [9.829, 5.563, 14.883], [9.536, 8.357, 19.304], [7.525, 4.752, 12.783], [2.142, 1.06, 17.631], [1.966, 9.713, 14.13], [5.326, 1.726, 18.455], [4.723, 8.569, 15.948], [5.678, 6.254, 11.847], [7.161, 2.836, 17.313], [3.767, 10.41, 15.288], [6.529, 8.609, 14.878]]}, "run_times": ["melt and quench of 2 cells with the learned potential PET-MAD, 64 runs (164 atoms): 2,180 to 5,998 s each on 4 vCPUs (AMD EPYC, Intel Xeon).", "r²SCAN relaxation, 128 runs (164 atoms): 141 to 934 s each on 16 vCPUs (AMD EPYC, Intel Xeon).", "HSE06 single point, 4 runs (164 atoms): 595 to 769 s each on 16 vCPUs (AMD EPYC, Intel Xeon)."]}